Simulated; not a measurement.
{"material": "amorphous SiO₂/largely crystalline HfO₂ with an oxide layer of 75% Sn and 25% Ce", "family": "dipole layers between amorphous silica and largely crystalline hafnia", "design": {"dopant": "Sn", "codopant": "Ce", "share": 25}, "added_cations_1e14_per_cm2": {"Ce": 1.81, "Sn": 5.44}, "method": "Learned potentials made this structure. NEP89 quenched the two films, and PET-MAD relaxed them, and then, with every mass set to 25 u, melted the middle of the stack at 5000 K, held it at 3200 K for 4.5 ps, cooled it to 1400 K in 9 ps and then to 100 K, and relaxed it. r²SCAN at 500 eV (PAW, Γ point, dipole correction) then relaxed it for up to 12 steps, towards 0.12 eV/Å. Atoms tagged 0 stayed where the potentials put them, and those tagged 2 moved as one body. The undoped stacks' and crystalline oxides' values were calculated beforehand in the DFT code, with the same PAW files. A threshold shift is the vacuum step of a blank, which is the same stack with a layer of HfO₂, less this stack's.", "check_against_measurements": "This method missed its check: for six elements, differences between mean shifts were 0.32 V off, where 0.25 was allowed and predicting no change gives 0.44. That supports a large change's direction, and not its size. The other quantities are unchecked. No measured shift was compared for Ce. No measured shift was compared for Sn.", "limits": "There is no silicon channel, gate metal or fixed charge, and the layer was put at the interface by hand. The potentials have no explicit long-range electrostatics. PET-MAD's energies favour large dipoles more than r²SCAN's do, so it probably exaggerates differences between layers. The slab's free faces can set its gap. The melt's height is fixed by an assumed volume for each oxide, which the added thickness mostly repeats.", "note": "This is one small glass. Its step scatters from glass to glass by 0.6 to 1.2 V, depending on the layer, so only the mean of many is a prediction. A state's shares are as the DFT code divides it among the atoms, and another division would give other shares.", "zero_of_the_shifts": "The blank only adds HfO₂ to HfO₂, which should shift nothing, yet its vacuum step lies 0.26 ± 0.05 V from that of the stack with no layer, for an unknown cause. So the zero of these shifts is unsure by about that much, and those from the blank were mostly more negative than the measured ones. This layer's mean shift is negative from the blank and positive from the stack with no layer, so the calculation doesn't show which way it moves a threshold.", "threshold_shift_of_all_cells_V": {"mean": -0.17, "standard_error": 0.061, "cells": 120, "mean_from_the_stack_with_no_layer": 0.108}, "r2SCAN": {"vacuum_step_hafnia_less_silica_eV": -1.117, "slab_gap_eV": 1.646, "highest_filled_state_shares": {"O": 0.95, "Si": 0.0, "Hf": 0.04, "Sn": 0.0, "Ce": 0.01}, "lowest_empty_state_shares": {"O": 0.05, "Si": 0.0, "Hf": 0.01, "Sn": 0.0, "Ce": 0.95}, "threshold_shift_V": -0.882, "largest_force_left_eV_per_angstrom": 0.102, "dopants": {"Ce": {"effective_coordination_number": 4.94, "oxygen_bond_angstrom": 2.216, "share_of_its_oxygens_on_Si": 0.0, "share_of_its_oxygens_on_Hf": 0.83}, "Sn": {"effective_coordination_number": 4.62, "oxygen_bond_angstrom": 2.014, "share_of_its_oxygens_on_Si": 0.52, "share_of_its_oxygens_on_Hf": 0.33}}, "Si_O_Si_bridges": 42, "oxygens_on_one_Si": 12, "O_O_bonds": 0}, "HSE06_on_that_structure": {"vacuum_step_hafnia_less_silica_eV": -1.179, "slab_gap_eV": 3.186}, "structure_from_the_learned_potentials": {"cell_angstrom": [10.5, 10.5, 29.0], "elements": "O O O O Si O O Si O O O Si O O Si O O Si O O O O O O O O O O Si O Si O Si O O Si O Si O O O O Si O Si O O Si O O Si Si Si O O Si O O O O O Si Si O Si Si O Si Si Si O O O O O O O O O O O Hf Hf O Hf Hf O O O O O O O O O O O O O Hf O Hf O Hf O O O Hf O O O O Hf O O O O O Hf O Hf O Hf Hf Hf Hf Hf Hf Hf Hf O O O Hf Hf O O Hf O O O Hf O Hf O O O O O O O Sn Ce Sn O O O Sn Ce O O O Sn O O Sn Sn O", "tags": "101111010100111100110011010010011000100010010101010101110000000101001001112111112221212111222121222222121211122211112212112111112122122222221112111111111111111111111111", "positions_angstrom": [[1.034, 2.062, 9.573], [8.316, 8.392, 5.309], [0.799, 8.647, 14.367], [2.352, 3.839, 13.315], [1.44, 4.083, 11.947], [0.246, 2.978, 11.814], [6.318, 6.711, 5.131], [3.991, 3.623, 10.238], [1.421, 1.264, 5.385], [6.129, 0.72, 10.238], [6.534, 1.057, 5.81], [5.37, 5.598, 5.822], [3.846, 9.923, 9.996], [4.358, 4.878, 9.291], [8.777, 10.015, 10.999], [0.771, 5.55, 11.979], [9.181, 1.003, 5.451], [1.27, 0.757, 8.682], [7.595, 10.253, 12.088], [9.343, 0.986, 10.544], [0.269, 9.429, 5.585], [5.67, 9.144, 5.617], [8.787, 10.318, 16.496], [3.489, 7.413, 9.112], [2.613, 5.385, 7.426], [8.619, 7.179, 13.46], [7.86, 4.992, 7.987], [8.038, 2.604, 7.167], [4.358, 7.784, 13.195], [3.978, 0.631, 5.585], [2.709, 4.539, 6.041], [9.146, 6.067, 10.068], [3.529, 8.377, 10.429], [3.137, 3.019, 6.339], [5.168, 0.045, 7.883], [8.206, 8.943, 8.21], [1.117, 9.97, 9.607], [0.126, 0.5, 5.968], [1.202, 4.577, 5.449], [2.591, 0.856, 7.755], [2.473, 3.898, 10.725], [9.595, 8.329, 7.631], [6.825, 8.054, 5.892], [4.571, 7.907, 11.563], [2.78, 1.459, 6.254], [4.151, 2.147, 9.527], [8.992, 4.563, 5.647], [7.043, 6.706, 13.645], [10.44, 6.802, 5.657], [4.834, 3.578, 11.693], [10.389, 5.257, 6.13], [1.087, 9.555, 11.186], [3.793, 6.082, 8.266], [10.048, 9.163, 11.573], [9.354, 3.532, 9.647], [6.494, 0.939, 11.807], [3.939, 5.173, 5.154], [8.042, 10.459, 7.644], [7.034, 8.044, 7.521], [0.086, 0.824, 7.58], [4.993, 6.322, 7.223], [9.786, 8.22, 6.016], [7.77, 4.099, 6.637], [8.189, 9.087, 9.802], [9.235, 4.966, 8.856], [4.774, 0.607, 9.363], [6.305, 4.276, 5.979], [5.329, 0.082, 6.26], [10.18, 2.37, 10.407], [7.97, 1.132, 6.532], [10.423, 5.112, 7.764], [1.622, 0.194, 12.206], [7.758, 4.897, 19.085], [9.405, 8.719, 18.443], [5.78, 7.052, 23.815], [6.958, 5.598, 14.853], [4.802, 3.696, 19.988], [6.948, 7.305, 19.25], [7.75, 2.072, 18.799], [2.952, 6.943, 16.061], [8.543, 1.8, 22.053], [1.823, 8.797, 23.442], [4.409, 0.049, 22.342], [10.241, 5.264, 18.247], [9.657, 3.55, 22.342], [5.927, 5.498, 19.683], [5.821, 5.295, 21.859], [9.888, 6.934, 20.239], [4.614, 0.052, 20.239], [5.143, 2.691, 17.406], [8.222, 7.046, 23.868], [2.97, 0.048, 23.866], [3.294, 5.299, 22.054], [5.161, 0.976, 12.73], [0.53, 7.05, 23.814], [2.12, 3.546, 19.936], [5.78, 3.548, 23.817], [0.572, 8.796, 21.856], [2.971, 3.548, 23.869], [1.822, 5.298, 23.441], [8.222, 0.048, 23.866], [7.075, 8.797, 23.443], [5.508, 3.458, 14.339], [1.823, 1.796, 23.442], [1.87, 7.273, 19.826], [0.571, 5.299, 21.855], [9.798, 0.08, 20.218], [0.656, 8.899, 19.694], [4.613, 6.963, 20.24], [3.294, 1.8, 22.053], [8.545, 8.798, 22.052], [8.542, 5.299, 22.052], [8.754, 6.728, 18.569], [3.703, 6.313, 13.465], [2.487, 5.456, 18.322], [0.485, 5.716, 14.746], [8.221, 3.55, 23.869], [5.821, 1.79, 21.86], [2.887, 7.463, 17.917], [0.57, 1.789, 21.858], [3.441, 3.758, 18.289], [10.024, 3.499, 20.161], [7.073, 1.796, 23.444], [5.53, 8.761, 19.652], [9.263, 5.063, 15.358], [1.02, 5.356, 19.812], [1.035, 1.76, 19.745], [9.181, 3.47, 18.254], [4.408, 3.549, 22.346], [5.972, 4.155, 16.316], [2.971, 7.048, 23.867], [5.822, 8.796, 21.859], [1.838, 10.481, 19.808], [9.659, 0.049, 22.34], [7.074, 5.298, 23.444], [3.294, 8.798, 22.052], [0.53, 3.55, 23.811], [4.409, 7.05, 22.343], [5.781, 0.049, 23.815], [0.53, 0.048, 23.814], [10.225, 1.685, 18.183], [8.715, 0.212, 18.443], [6.875, 10.166, 19.026], [9.659, 7.049, 22.34], [2.886, 3.936, 15.989], [5.912, 7.814, 13.762], [1.308, 8.66, 17.667], [8.793, 4.407, 13.357], [10.321, 3.468, 16.211], [8.943, 6.751, 16.502], [0.861, 0.495, 15.539], [2.43, 5.568, 14.805], [5.786, 1.614, 19.432], [2.052, 10.165, 14.09], [5.15, 5.273, 17.767], [6.884, 5.83, 12.205], [2.078, 8.279, 11.175], [9.337, 5.92, 12.035], [10.141, 8.816, 16.042], [2.29, 2.127, 17.887], [7.359, 2.31, 12.006], [3.646, 9.058, 13.843], [6.806, 3.952, 12.836], [4.416, 8.66, 18.09], [7.878, 3.905, 16.591], [4.022, 2.517, 13.322], [1.498, 2.313, 16.06], [2.954, 1.473, 14.592]]}, "structure_after_r2SCAN": {"cell_angstrom": [10.5, 10.5, 29.0], "elements": "O O O O Si O O Si O O O Si O O Si O O Si O O O O O O O O O O Si O Si O Si O O Si O Si O O O O Si O Si O O Si O O Si Si Si O O Si O O O O O Si Si O Si Si O Si Si Si O O O O O O O O O O O Hf Hf O Hf Hf O O O O O O O O O O O O O Hf O Hf O Hf O O O Hf O O O O Hf O O O O O Hf O Hf O Hf Hf Hf Hf Hf Hf Hf Hf O O O Hf Hf O O Hf O O O Hf O Hf O O O O O O O Sn Ce Sn O O O Sn Ce O O O Sn O O Sn Sn O", "tags": "101111010100111100110011010010011000100010010101010101110000000101001001112111112221212111222121222222121211122211112212112111112122122222221112111111111111111111111111", "positions_angstrom": [[1.024, 2.069, 9.548], [8.316, 8.392, 5.309], [0.938, 8.558, 14.093], [2.435, 3.812, 13.199], [1.512, 4.043, 11.847], [0.305, 2.95, 11.794], [6.318, 6.711, 5.131], [4.063, 3.616, 10.176], [1.421, 1.264, 5.385], [6.203, 0.702, 10.199], [6.534, 1.057, 5.81], [5.37, 5.598, 5.822], [3.876, 9.943, 9.998], [4.4, 4.896, 9.263], [8.813, 10.0, 10.983], [0.894, 5.53, 11.791], [9.181, 1.003, 5.451], [1.27, 0.757, 8.682], [7.652, 10.254, 12.088], [9.363, 0.975, 10.523], [0.269, 9.429, 5.585], [5.67, 9.144, 5.617], [8.916, 10.218, 16.208], [3.481, 7.433, 9.067], [2.613, 5.385, 7.426], [8.708, 7.202, 13.319], [7.86, 4.992, 7.987], [8.038, 2.604, 7.167], [4.469, 7.743, 13.094], [3.978, 0.631, 5.585], [2.709, 4.539, 6.041], [9.186, 6.111, 10.013], [3.575, 8.384, 10.388], [3.137, 3.019, 6.339], [5.168, 0.045, 7.883], [8.206, 8.943, 8.21], [1.132, 9.95, 9.57], [0.126, 0.5, 5.968], [1.202, 4.577, 5.449], [2.591, 0.856, 7.755], [2.533, 3.816, 10.633], [9.595, 8.329, 7.631], [6.825, 8.054, 5.892], [4.658, 7.888, 11.462], [2.78, 1.459, 6.254], [4.234, 2.147, 9.472], [8.992, 4.563, 5.647], [7.137, 6.706, 13.484], [10.44, 6.802, 5.657], [4.912, 3.594, 11.615], [10.389, 5.257, 6.13], [1.128, 9.536, 11.144], [3.793, 6.082, 8.266], [10.088, 9.139, 11.523], [9.347, 3.552, 9.685], [6.562, 0.938, 11.767], [3.939, 5.173, 5.154], [8.042, 10.459, 7.644], [7.034, 8.044, 7.521], [0.086, 0.824, 7.58], [4.993, 6.322, 7.223], [9.786, 8.22, 6.016], [7.77, 4.099, 6.637], [8.195, 9.075, 9.802], [9.235, 4.966, 8.856], [4.825, 0.604, 9.361], [6.305, 4.276, 5.979], [5.329, 0.082, 6.26], [10.184, 2.366, 10.404], [7.97, 1.132, 6.532], [10.423, 5.112, 7.764], [1.674, 0.201, 12.119], [7.864, 4.832, 18.797], [9.532, 8.653, 18.172], [5.919, 6.992, 23.529], [7.048, 5.545, 14.642], [4.932, 3.631, 19.734], [7.075, 7.243, 19.003], [7.897, 1.994, 18.507], [3.109, 6.896, 15.857], [8.682, 1.74, 21.766], [1.962, 8.737, 23.155], [4.548, -0.012, 22.056], [10.356, 5.202, 17.938], [9.796, 3.49, 22.056], [6.056, 5.444, 19.435], [5.96, 5.235, 21.573], [10.017, 6.858, 19.953], [4.76, -0.003, 19.955], [5.307, 2.643, 17.192], [8.361, 6.986, 23.581], [3.109, -0.012, 23.579], [3.433, 5.238, 21.767], [5.204, 0.966, 12.641], [0.668, 6.99, 23.527], [2.229, 3.474, 19.666], [5.919, 3.488, 23.53], [0.712, 8.736, 21.57], [3.11, 3.488, 23.583], [1.961, 5.238, 23.155], [8.361, -0.013, 23.579], [7.214, 8.737, 23.156], [5.602, 3.431, 14.207], [1.962, 1.736, 23.155], [1.998, 7.201, 19.587], [0.71, 5.238, 21.569], [9.942, 0.035, 19.92], [0.783, 8.823, 19.417], [4.722, 6.915, 19.934], [3.432, 1.739, 21.766], [8.684, 8.737, 21.766], [8.681, 5.239, 21.765], [8.865, 6.672, 18.306], [3.832, 6.259, 13.321], [2.601, 5.386, 18.066], [0.597, 5.713, 14.528], [8.36, 3.489, 23.582], [5.96, 1.73, 21.573], [3.053, 7.397, 17.717], [0.709, 1.729, 21.571], [3.556, 3.69, 18.05], [10.141, 3.441, 19.88], [7.212, 1.736, 23.157], [5.668, 8.713, 19.361], [9.401, 4.998, 15.159], [1.132, 5.291, 19.528], [1.162, 1.662, 19.48], [9.31, 3.399, 17.998], [4.547, 3.489, 22.059], [6.118, 4.118, 16.132], [3.11, 6.988, 23.58], [5.96, 8.736, 21.572], [1.977, 10.396, 19.538], [9.798, -0.011, 22.054], [7.213, 5.238, 23.157], [3.432, 8.738, 21.766], [0.669, 3.49, 23.525], [4.548, 6.99, 22.056], [5.92, -0.011, 23.528], [0.669, -0.012, 23.527], [10.377, 1.623, 17.883], [8.85, 0.138, 18.135], [7.009, 10.113, 18.73], [9.798, 6.989, 22.054], [2.987, 3.859, 15.811], [6.018, 7.81, 13.661], [1.445, 8.546, 17.41], [8.896, 4.414, 13.159], [10.474, 3.39, 15.933], [9.015, 6.692, 16.252], [0.984, 0.38, 15.385], [2.544, 5.509, 14.654], [5.942, 1.558, 19.174], [2.18, 10.099, 13.954], [5.248, 5.235, 17.533], [6.945, 5.852, 12.049], [2.132, 8.274, 11.146], [9.496, 5.973, 11.944], [10.262, 8.694, 15.778], [2.462, 2.007, 17.658], [7.414, 2.319, 11.953], [3.785, 9.033, 13.739], [6.871, 3.998, 12.706], [4.58, 8.616, 17.789], [8.028, 3.83, 16.332], [4.104, 2.514, 13.23], [1.598, 2.204, 15.884], [3.044, 1.425, 14.451]]}, "run_times": ["melt and quench of 2 cells with the learned potential PET-MAD, 64 runs (168 atoms): 2,030 to 7,468 s each on 4 vCPUs (AMD EPYC, Intel Xeon).", "r²SCAN relaxation, 128 runs (168 atoms): 374 to 7,427 s each on 16 vCPUs (AMD EPYC, Intel Xeon).", "HSE06 single point, 3 runs (168 atoms): 549 to 1,929 s each on 16 vCPUs (AMD EPYC, Intel Xeon)."]}